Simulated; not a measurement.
{"formula": "C26H16N4O4", "space_group": "P-1", "property": "electric field gradients and quadrupole couplings", "method": {"name": "r²SCAN+rVV10", "program": "dft", "known_error": "In our tests on 74 crystals, 83 quadrupole couplings of various elements lay typically 10% from the measured ones, and within 25% four times in five, though small ones can be far off."}, "notes": ["The gradients are for atoms at rest. Vzz is the tensor's principal value of largest size. A coupling is the size of eQVzz/h, for the isotope's tabulated quadrupole moment Q (Stone, IAEA, INDC(NDS)-0833, 2021). A site's number counts its element's sites in the structure's order.", "Our tests had no ²H, and no ¹⁴N in a molecule. Where water or a CH₃, NH₃ or NH₄ group turns, a measured coupling is an average, and can be far smaller."], "caution": "Some of these results are doubtful; see the notes after them.", "values": {"sites": {"C1": {"Vzz_1e21_V_per_m2": 2.81, "asymmetry": 0.08}, "C2": {"Vzz_1e21_V_per_m2": 3.29, "asymmetry": 0.74}, "C3": {"Vzz_1e21_V_per_m2": 3.33, "asymmetry": 0.42}, "C4": {"Vzz_1e21_V_per_m2": 2.82, "asymmetry": 0.07}, "C5": {"Vzz_1e21_V_per_m2": 2.33, "asymmetry": 0.57}, "C6": {"Vzz_1e21_V_per_m2": 3.52, "asymmetry": 0.46}, "C7": {"Vzz_1e21_V_per_m2": 2.89, "asymmetry": 0.49}, "C8": {"Vzz_1e21_V_per_m2": 3.12, "asymmetry": 0.58}, "C9": {"Vzz_1e21_V_per_m2": 2.45, "asymmetry": 0.51}, "C10": {"Vzz_1e21_V_per_m2": 2.65, "asymmetry": 0.21}, "C11": {"Vzz_1e21_V_per_m2": 3.24, "asymmetry": 0.81}, "C12": {"Vzz_1e21_V_per_m2": 3.61, "asymmetry": 0.15}, "C13": {"Vzz_1e21_V_per_m2": 3.49, "asymmetry": 0.06}, "H1": {"Vzz_1e21_V_per_m2": 2.67, "asymmetry": 0.06, "isotope": "2H", "quadrupole_coupling_size_MHz": 0.185, "highest_NQR_line_MHz": 0.141}, "H2": {"Vzz_1e21_V_per_m2": 2.76, "asymmetry": 0.07, "isotope": "2H", "quadrupole_coupling_size_MHz": 0.19, "highest_NQR_line_MHz": 0.146}, "H3": {"Vzz_1e21_V_per_m2": 2.83, "asymmetry": 0.08, "isotope": "2H", "quadrupole_coupling_size_MHz": 0.195, "highest_NQR_line_MHz": 0.15}, "H4": {"Vzz_1e21_V_per_m2": 2.77, "asymmetry": 0.06, "isotope": "2H", "quadrupole_coupling_size_MHz": 0.191, "highest_NQR_line_MHz": 0.146}, "H5": {"Vzz_1e21_V_per_m2": 2.68, "asymmetry": 0.09, "isotope": "2H", "quadrupole_coupling_size_MHz": 0.185, "highest_NQR_line_MHz": 0.143}, "H6": {"Vzz_1e21_V_per_m2": 2.89, "asymmetry": 0.07, "isotope": "2H", "quadrupole_coupling_size_MHz": 0.2, "highest_NQR_line_MHz": 0.153}, "H7": {"Vzz_1e21_V_per_m2": 2.81, "asymmetry": 0.02, "isotope": "2H", "quadrupole_coupling_size_MHz": 0.194, "highest_NQR_line_MHz": 0.147}, "H8": {"Vzz_1e21_V_per_m2": 2.87, "asymmetry": 0.03, "isotope": "2H", "quadrupole_coupling_size_MHz": 0.198, "highest_NQR_line_MHz": 0.15}, "O1": {"Vzz_1e21_V_per_m2": -15.4, "asymmetry": 0.09, "isotope": "17O", "quadrupole_coupling_size_MHz": 9.56, "highest_NQR_line_MHz": 2.86}, "O2": {"Vzz_1e21_V_per_m2": -15.7, "asymmetry": 0.03, "isotope": "17O", "quadrupole_coupling_size_MHz": 9.7, "highest_NQR_line_MHz": 2.91}, "N1": {"Vzz_1e21_V_per_m2": -9.61, "asymmetry": 0.32, "Vzz_axis": "at 58° to its shortest bond (to C)", "isotope": "14N", "quadrupole_coupling_size_MHz": 4.75, "highest_NQR_line_MHz": 3.94}, "N2": {"Vzz_1e21_V_per_m2": -6.7, "asymmetry": 0.05, "Vzz_axis": "at 90° to its shortest bond (to C)", "isotope": "14N", "quadrupole_coupling_size_MHz": 3.31, "highest_NQR_line_MHz": 2.52}}}, "structure": {"cell": {"a": 5.465, "b": 7.217, "c": 12, "alpha": 76.47, "beta": 87.36, "gamma": 88.74}, "sites": [["C", "2i", 0.0213, 0.0572, 0.0392], ["C", "2i", 0.0914, 0.6643, 0.878], ["C", "2i", 0.0911, 0.3234, 0.3914], ["C", "2i", 0.1316, 0.7677, 0.5761], ["C", "2i", 0.1331, 0.7847, 0.9588], ["C", "2i", 0.1648, 0.4098, 0.2684], ["C", "2i", 0.1721, 0.2648, 0.5912], ["C", "2i", 0.1876, 0.8379, 0.46], ["C", "2i", 0.2176, 0.0111, 0.1131], ["C", "2i", 0.2451, 0.3387, 0.4775], ["C", "2i", 0.27, 0.1341, 0.191], ["C", "2i", 0.3236, 0.742, 0.0329], ["C", "2i", 0.3656, 0.8549, 0.1099], ["H", "2i", 0.0656, 0.5438, 0.2389], ["H", "2i", 0.2589, 0.7872, 0.6391], ["H", "2i", 0.2914, 0.275, 0.6596], ["H", "2i", 0.3581, 0.9124, 0.4318], ["H", "2i", 0.361, 0.4372, 0.2597], ["H", "2i", 0.4217, 0.4059, 0.4557], ["H", "2i", 0.4427, 0.6207, 0.0315], ["H", "2i", 0.5169, 0.822, 0.1667], ["O", "2i", 0.2223, 0.527, 0.8718], ["O", "2i", 0.4476, 0.1106, 0.2508], ["N", "2i", 0.0409, 0.8226, 0.3766], ["N", "2i", 0.1099, 0.2884, 0.1908]], "relaxed_in": "r²SCAN+rVV10", "starting_structure": "a measured one from the Crystallography Open Database"}, "ground_state": {"method": "r²SCAN+rVV10", "program": "dft", "energy_above_hull_meV_per_atom": 211, "magnetic_order": "none"}, "notes_on_the_results": {"notes": ["By Löwdin's projections, N1's p orbital along the axis of Vzz holds 1.62 electrons, and the two across it 1.14 each on average; N2's p orbital along the axis of Vzz holds 1.53 electrons, and the two across it 1.19 each on average. These counts move charge from anions to cations, so they compare only between sites with like neighbours, and to about 0.03 electron. In our tests such counts followed large changes of a gradient, but not always those of about 10%.", "Where the asymmetry is near 1, Vzz's sign and axis say little.", "The remaining notes are on the crystal's structure and ground state.", "Its volume ends 7% smaller than in the measured structure from which it began. The calculation leaves out thermal and zero-point expansion.", "In our tests on crystals of molecules, so narrow a gap in r²SCAN+rVV10 was typically 25 to 40% narrower than HSE06's, which may itself be too narrow."]}, "run_times": {"this_property": ["r²SCAN+rVV10 single point with electric field gradients (50 atoms, 100 k-points): 20 s on 16 vCPUs (AMD EPYC).", "r²SCAN+rVV10 single point (50 atoms, 100 k-points): 36 s on 16 vCPUs (Intel Xeon).", "Together these used 15 vCPU-minutes."]}}